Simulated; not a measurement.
{"material": "amorphous Ti₀.₆Hf₀.₄O₂ on GaN", "family": "amorphous insulators on GaN and silicon carbide", "design": {"channel": "GaN", "host": "Ti", "guest": "Hf", "share": 0.4, "nitrogen": 0}, "what": "one cell of amorphous Ti₀.₆Hf₀.₄O₂", "formula": "Hf14Ti21O70", "method": "Quenched from the melt with the learned potential PET-MAD, which also gave the vibrations, and relaxed with its cell in r²SCAN (our DFT code). The gap with vibrations is from one snapshot, so its difference from the gap at rest is noisy. A gap is at Γ. It passes over one filled level for every 20 anions, and up to as many empty ones that are spread over fewer than ten atoms. The optical permittivity is from r²SCAN in VASP.", "check_against_measurements": {"summary": "Barriers for holes were compared with 18 photoemission values from three groups, mostly of simple oxides on GaN. A change of insulator within one group's values was 0.63 eV off, against 1.03 eV for predicting no change, but among the metal oxides alone it was hardly better than predicting no change. Barriers for electrons failed the same check (1.6 eV off, no better than no change), and oxynitrides, the interface's own dipole and the other properties are unchecked.", "properties": {"barrier for holes": {"bar": "missed, with an error in a change of 0.63 eV, where 0.5 was allowed and predicting no change gives 1.03", "least_change_taken_as_resolved": "0.65 eV"}}, "failed": {"barrier for electrons": "an error in a change of 1.63 eV, against a bar of 0.50 and 1.60 for predicting no change"}}, "known_limit": "Against 12 measured cases on GaN and SiC, ten of this method's conduction edges were within about 0.8 eV, as often high as low. MgO's was about 3 eV too low, and that of an oxide of Al and Ti 1.5 eV too high. So a change in the barrier for electrons between insulators was no better than predicting none.", "caveats": ["By our own rule, a cell is partly crystallised if its cations' strongest Bragg peak is over half a perfect crystal's. Glassy ones have 0.15 to 0.4 of it, and some lie between.", "The hybrid's gaps of these glasses can miss those of real films by about 2 eV either way. Silica's is 9.9 eV against a measured 8.9 (Afanas'ev and Stesmans, 2000), and MgO's barriers on GaN are 2.3 eV for holes and 0.1 for electrons, against a measured 1.2 and 2.8 (Supardan and colleagues, 2019)."], "quench_ps": 13.8, "partly_crystallised": false, "density_g_cm3": 5.623, "optical_permittivity_zz": 4.345, "gap_ev": {"r2scan": 3.481, "hse06": 4.738, "dielectric_dependent_pbe0": 5.312, "dielectric_dependent_pbe0_with_vibrations": 4.877}, "cations": {"Hf": {"anions_around": 6.286, "median_bond_angstrom": 2.104}, "Ti": {"anions_around": 5.333, "median_bond_angstrom": 1.924}}, "largest_force_left_ev_angstrom": 0.037, "structure_from_learned_potential": {"lattice_angstrom": [[11.17, 0.0, 0.0], [0.0, 11.17, 0.0], [0.0, 0.0, 11.17]], "sites_fractional": [["Hf", 0.8575, 0.9815, 0.6904], ["O", 0.178, 0.4228, 0.9524], ["O", 0.928, 0.5011, 0.5339], ["Hf", 0.3754, 0.9609, 0.8128], ["O", 0.4553, 0.6163, 0.3634], ["O", 0.2407, 0.5894, 0.0962], ["O", 0.8625, 0.8587, 0.5134], ["O", 0.2904, 0.1237, 0.7728], ["O", 0.7691, 0.7127, 0.892], ["O", 0.6202, 0.8932, 0.9949], ["O", 0.7216, 0.8343, 0.2509], ["O", 0.7287, 0.4527, 0.7269], ["O", 0.3565, 0.9478, 0.9962], ["O", 0.8942, 0.3754, 0.1668], ["Ti", 0.2081, 0.9277, 0.0997], ["Hf", 0.7196, 0.7525, 0.0847], ["Ti", 0.4811, 0.8988, 0.1004], ["O", 0.7519, 0.6784, 0.4296], ["Hf", 0.7893, 0.2356, 0.1232], ["Ti", 0.8929, 0.6613, 0.5331], ["O", 0.4582, 0.2479, 0.631], ["Hf", 0.4042, 0.5912, 0.7497], ["Ti", 0.001, 0.079, 0.9279], ["O", 0.9083, 0.3227, 0.7062], ["O", 0.5797, 0.6646, 0.6695], ["O", 0.8274, 0.1549, 0.2821], ["O", 0.6607, 0.0166, 0.4247], ["Ti", 0.5219, 0.0872, 0.3495], ["O", 0.4085, 0.3103, 0.9911], ["O", 0.977, 0.505, 0.9063], ["O", 0.8651, 0.0818, 0.541], ["O", 0.967, 0.8444, 0.7376], ["Ti", 0.6685, 0.0312, 0.8974], ["Hf", 0.1352, 0.7448, 0.7233], ["O", 0.6962, 0.1209, 0.0192], ["Ti", 0.7221, 0.8541, 0.4052], ["O", 0.0539, 0.7185, 0.8921], ["O", 0.9424, 0.1268, 0.0817], ["O", 0.4424, 0.5002, 0.1061], ["Ti", 0.2966, 0.4066, 0.0711], ["Hf", 0.3865, 0.6536, 0.1981], ["O", 0.0702, 0.2148, 0.328], ["Hf", 0.5258, 0.3385, 0.5028], ["Ti", 0.7548, 0.2945, 0.8082], ["Ti", 0.7738, 0.1658, 0.4453], ["Ti", 0.7902, 0.3975, 0.5693], ["O", 0.2522, 0.3269, 0.1974], ["Ti", 0.8856, 0.4861, 0.0578], ["O", 0.2359, 0.6362, 0.3217], ["O", 0.4489, 0.7943, 0.7861], ["Ti", 0.1335, 0.5826, 0.9645], ["Ti", 0.016, 0.8637, 0.4407], ["Hf", 0.1635, 0.0641, 0.6511], ["Ti", 0.0061, 0.1005, 0.2414], ["O", 0.5349, 0.7354, 0.1309], ["O", 0.7577, 0.5786, 0.0911], ["O", 0.452, 0.971, 0.6427], ["O", 0.8598, 0.9734, 0.8882], ["O", 0.1166, 0.8032, 0.1519], ["O", 0.5663, 0.5559, 0.8812], ["O", 0.6926, 0.2602, 0.5734], ["O", 0.5164, 0.0182, 0.2021], ["O", 0.8124, 0.6605, 0.6675], ["O", 0.3772, 0.425, 0.7868], ["O", 0.9767, 0.9612, 0.3201], ["O", 0.6872, 0.915, 0.7255], ["O", 0.5139, 0.0799, 0.854], ["O", 0.1281, 0.9478, 0.5186], ["Ti", 0.6944, 0.6072, 0.7813], ["O", 0.6683, 0.4634, 0.4752], ["O", 0.7592, 0.1337, 0.7795], ["O", 0.016, 0.5795, 0.1135], ["O", 0.8337, 0.3305, 0.9456], ["O", 0.8833, 0.3, 0.467], ["O", 0.378, 0.3779, 0.4045], ["O", 0.1649, 0.2076, 0.5428], ["O", 0.1193, 0.4064, 0.7048], ["O", 0.1626, 0.4253, 0.4448], ["O", 0.0488, 0.7161, 0.5665], ["O", 0.2188, 0.8996, 0.7365], ["O", 0.6459, 0.3505, 0.1003], ["O", 0.5939, 0.2305, 0.3638], ["O", 0.3695, 0.1263, 0.3867], ["Hf", 0.5867, 0.6261, 0.4858], ["Ti", 0.9099, 0.805, 0.9022], ["O", 0.1657, 0.0484, 0.1885], ["O", 0.0136, 0.0758, 0.7392], ["O", 0.8838, 0.8166, 0.0599], ["O", 0.5763, 0.8112, 0.4892], ["Hf", 0.3011, 0.5417, 0.4652], ["O", 0.996, 0.7164, 0.3507], ["Ti", 0.5519, 0.852, 0.6584], ["Hf", 0.4248, 0.2529, 0.8016], ["Ti", 0.0286, 0.3648, 0.8301], ["Hf", 0.2443, 0.2565, 0.3652], ["O", 0.1099, 0.97, 0.965], ["O", 0.4583, 0.5081, 0.5717], ["O", 0.5961, 0.3121, 0.8583], ["O", 0.3427, 0.8323, 0.1816], ["Hf", 0.0444, 0.3467, 0.5528], ["O", 0.0671, 0.2244, 0.9009], ["O", 0.2476, 0.6374, 0.8429], ["Ti", 0.5478, 0.4138, 0.9981], ["Ti", 0.0932, 0.6688, 0.2313], ["O", 0.2789, 0.645, 0.6159]]}, "structure_after_r2scan": {"lattice_angstrom": [[11.125, 0.023, -0.123], [0.023, 11.421, -0.261], [-0.123, -0.261, 10.755]], "sites_fractional": [["Hf", 0.8614, 0.9758, 0.682], ["O", 0.18, 0.4319, 0.9634], ["O", 0.9398, 0.4939, 0.5102], ["Hf", 0.3726, 0.9519, 0.8218], ["O", 0.4597, 0.6052, 0.3607], ["O", 0.2275, 0.6735, 0.0894], ["O", 0.8677, 0.8565, 0.4962], ["O", 0.2894, 0.1123, 0.7794], ["O", 0.7763, 0.7231, 0.8722], ["O", 0.6229, 0.8941, 0.9913], ["O", 0.7067, 0.8478, 0.2381], ["O", 0.7348, 0.4561, 0.7468], ["O", 0.3537, 0.9431, 0.0119], ["O", 0.8858, 0.3931, 0.1731], ["Ti", 0.2172, 0.9434, 0.1424], ["Hf", 0.7195, 0.754, 0.0734], ["Ti", 0.4848, 0.8966, 0.1089], ["O", 0.7488, 0.6776, 0.3926], ["Hf", 0.769, 0.267, 0.1142], ["Ti", 0.9066, 0.6506, 0.4966], ["O", 0.4518, 0.2393, 0.6306], ["Hf", 0.4092, 0.5859, 0.7517], ["Ti", 0.0085, 0.0849, 0.9375], ["O", 0.9127, 0.3274, 0.7024], ["O", 0.5721, 0.663, 0.6672], ["O", 0.8077, 0.1785, 0.2799], ["O", 0.6613, 0.0112, 0.4379], ["Ti", 0.5267, 0.0796, 0.3596], ["O", 0.4109, 0.2849, 0.9968], ["O", 0.9824, 0.5075, 0.8942], ["O", 0.8664, 0.0903, 0.5432], ["O", 0.9656, 0.8386, 0.7311], ["Ti", 0.6728, 0.0273, 0.8997], ["Hf", 0.1417, 0.7378, 0.7197], ["O", 0.6952, 0.1261, 0.024], ["Ti", 0.7195, 0.8529, 0.4009], ["O", 0.0608, 0.7246, 0.893], ["O", 0.9369, 0.1508, 0.0837], ["O", 0.4076, 0.5022, 0.091], ["Ti", 0.2974, 0.3761, 0.0679], ["Hf", 0.3875, 0.6607, 0.1952], ["O", 0.0546, 0.2296, 0.3485], ["Hf", 0.5235, 0.336, 0.5123], ["Ti", 0.754, 0.2844, 0.792], ["Ti", 0.7639, 0.1803, 0.4637], ["Ti", 0.7973, 0.4286, 0.5797], ["O", 0.2394, 0.3113, 0.1968], ["Ti", 0.8913, 0.4896, 0.0499], ["O", 0.2344, 0.6172, 0.315], ["O", 0.4464, 0.7904, 0.7937], ["Ti", 0.1372, 0.5911, 0.9621], ["Ti", 0.0152, 0.8751, 0.3911], ["Hf", 0.1647, 0.0539, 0.6469], ["Ti", 0.9627, 0.1315, 0.2514], ["O", 0.5311, 0.7288, 0.1149], ["O", 0.7661, 0.585, 0.0703], ["O", 0.4438, 0.9566, 0.6431], ["O", 0.8673, 0.9747, 0.8937], ["O", 0.1216, 0.8423, 0.2395], ["O", 0.5695, 0.5684, 0.8824], ["O", 0.6954, 0.2761, 0.6032], ["O", 0.5233, 0.0273, 0.199], ["O", 0.784, 0.6162, 0.6156], ["O", 0.403, 0.4237, 0.8205], ["O", 0.9458, 0.9845, 0.3021], ["O", 0.6892, 0.9127, 0.7208], ["O", 0.5149, 0.0732, 0.8544], ["O", 0.115, 0.938, 0.5049], ["Ti", 0.6971, 0.6094, 0.7746], ["O", 0.6657, 0.4539, 0.4721], ["O", 0.7645, 0.1257, 0.7793], ["O", 0.0255, 0.5836, 0.1124], ["O", 0.8311, 0.3347, 0.9452], ["O", 0.8649, 0.308, 0.4669], ["O", 0.3819, 0.359, 0.3977], ["O", 0.1687, 0.1915, 0.5416], ["O", 0.1308, 0.3842, 0.6992], ["O", 0.1708, 0.4109, 0.4476], ["O", 0.0446, 0.6883, 0.573], ["O", 0.2172, 0.8942, 0.7348], ["O", 0.6288, 0.3768, 0.0919], ["O", 0.5993, 0.222, 0.3802], ["O", 0.3779, 0.1144, 0.4028], ["Hf", 0.6044, 0.6215, 0.4784], ["Ti", 0.9183, 0.8125, 0.9019], ["O", 0.2044, 0.0717, 0.23], ["O", 0.0187, 0.0657, 0.7426], ["O", 0.8883, 0.8101, 0.066], ["O", 0.5805, 0.8033, 0.4879], ["Hf", 0.3058, 0.525, 0.4595], ["O", 0.987, 0.706, 0.3456], ["Ti", 0.549, 0.8451, 0.6593], ["Hf", 0.4274, 0.2334, 0.8058], ["Ti", 0.0389, 0.3621, 0.8261], ["Hf", 0.246, 0.2319, 0.3603], ["O", 0.1096, 0.9812, 0.0047], ["O", 0.4543, 0.495, 0.582], ["O", 0.5996, 0.3051, 0.854], ["O", 0.3597, 0.8433, 0.2126], ["Hf", 0.0428, 0.329, 0.5329], ["O", 0.0733, 0.2254, 0.9059], ["O", 0.2474, 0.6264, 0.8363], ["Ti", 0.5311, 0.4263, 0.9713], ["Ti", 0.1055, 0.6783, 0.2283], ["O", 0.2829, 0.6402, 0.6101]]}, "run_times": ["r²SCAN and HSE06 on the channel's crystal in our DFT code (4 atoms): 11 s on 16 vCPUs (Intel Xeon).", "melt, quench and vibrations of the glass with PET-MAD, 6 runs (105 atoms): 894 to 1,101 s each on 4 vCPUs (Intel Xeon).", "r²SCAN relaxation of the glass in our DFT code, 6 runs (105 atoms): 194 to 494 s each on 16 vCPUs (AMD EPYC).", "levels of the glass in our DFT code, once with HSE06 and twice with dielectric-dependent PBE0, 6 runs (105 atoms): 345 to 821 s each on 16 vCPUs (AMD EPYC, Intel Xeon).", "melt and quench of the insulator on the channel with PET-MAD, 10 runs (282 atoms): 1,257 to 3,407 s each on 16 vCPUs (AMD EPYC).", "r²SCAN relaxation of the stack in our DFT code, 10 runs (372 atoms): 469 to 1,020 s each on 16 vCPUs (AMD EPYC, Intel Xeon)."]}